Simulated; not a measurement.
{"formula": "Rb2C2O4", "space_group": "Pbam", "property": "effective masses", "method": {"name": "r²SCAN without spin–orbit coupling or phonons, as the bare bands' conductivity masses, averaged over each edge's carriers at 300 K", "program": "The DFT code and BoltzTraP2 26.3.1", "known_error": "We have no test on bands as narrow as its holes', whose masses depend strongly on the functional, and whose real carriers often hop as small polarons, while in our tests the electrons' masses of 12 semiconductors were 8% off HSE06's."}, "notes": ["A carrier's mass is the harmonic mean over directions.", "The distance to the next band is the least at one k-point, among the states within 0.1 eV of the edge.", "Coordinates of k are in the reciprocal axes of the conventional cell.", "The remaining notes are on the crystal's structure and ground state.", "The gap in r²SCAN is typically 20 to 30% too narrow, by our tests."], "structure": {"cell": {"a": 6.307, "b": 11.304, "c": 3.601}, "sites": [["Rb", "4g", 0.0957, 0.1514, 0], ["C", "4h", 0.0682, 0.4411, 0.5], ["O", "4h", 0.0325, 0.6549, 0.5], ["O", "4h", 0.2338, 0.9524, 0.5]], "relaxed_in": "r²SCAN", "starting_structure": "a calculated one from the Materials Project"}, "values": {"electron_mass_mₑ": 1.7, "electron_masses_by_direction_mₑ": {"along c": 1.3, "along a": 1.6, "along b": 2.6}, "electron_density_of_states_mass_mₑ": 1.6, "effective_density_of_conduction_states_at_300_K_per_cm3": 5.2e+19, "conduction_bottom_at": "zone-boundary point k = (0, 0, 0.5)", "distance_to_the_next_conduction_band_eV": 0.03, "hole_mass_mₑ": 6.2, "hole_masses_by_direction_mₑ": {"along b": 3.1, "along a": 10, "along c": 15}, "hole_density_of_states_mass_mₑ": 8.7, "effective_density_of_valence_states_at_300_K_per_cm3": 6.4e+20, "valence_top_at": "zone-boundary point k = (0, 0, 0.5)", "distance_to_the_next_valence_band_eV": 0.0}, "ground_state": {"method": "r²SCAN", "program": "dft", "energy_above_hull_meV_per_atom": 29, "magnetic_order": "none"}, "run_times": {"this_property": ["r²SCAN single point with band energies, 2 runs (16 atoms, 36 k-points): 11 s (bands at 1 k-point) and 12 s (bands at 48 k-points) on 4 vCPUs (AMD EPYC).", "r²SCAN single point with band energies, 5 runs (16 atoms, 36 k-points): from 7 s (bands at 320 k-points) to 14 s (bands at 69 k-points) on 16 vCPUs (AMD EPYC), summing to 53 s.", "BoltzTraP2, band interpolation and Boltzmann transport (16 atoms, 6 bands, 556 irreducible k-points): 14 s on 4 vCPUs (Intel Xeon).", "Together these used 17 vCPU-minutes."]}}